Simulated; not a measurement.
{"series": "Capture at the levels of S_O–Sn_Hf in monoclinic HfO₂", "what_changes": "the charge", "about": "These values are gathered from the members' own records, and the series may have further members that aren't given here. A pair of members is compared in the methods that have both. The methods disagree on it if two put it in opposite orders, each by more than any stated margin, and it's otherwise too close to tell if one is within that margin. Signs are counted likewise. A percentage is null where the mean size is within the margin. Agreement between methods doesn't show that they're right.", "quantities": [{"quantity": "the level above the valence band, in eV", "methods_and_checks": ["DFT, in supercells of 120 to 224 sites, with the screened hybrid HSE06, r²SCAN with 1/ε∞ of exact exchange (DD-r²SCAN), the middle-range hybrid HISS and plain r²SCAN. Each has its own band edges and its own curves, along the line between the two charges' minima. A small v is a vacancy. HSE06's levels passed their lab check, missing 55 measured ones, mostly in Si, Ge and GaN, by 0.13 eV on average (10% of the gap), while HISS's and r²SCAN's failed it. HSE06's differences within a host missed by 0.14 eV, nearly their own mean size, its only three in oxides were about 0.4 eV too shallow, and no gate oxide or silicon nitride was checked."], "members": [{"member": "(+3/+2)", "note": "It lies on site 2 of O's 2 kinds (3 Hf at a mean 2.08 Å in the crystal). +3 is never the stable charge. Its own record has further notes. In S_O–Sn_Hf(+3), S has left its site. In S_O–Sn_Hf(+2), S has left its site.", "HSE06": 0.92, "DD-r²SCAN": 1.33, "HISS": 1.34, "r²SCAN": 0.27}, {"member": "(+1/0)", "note": "It lies on site 2 of O's 2 kinds (3 Hf at a mean 2.08 Å in the crystal). +1 is never the stable charge.", "HSE06": 1.21, "DD-r²SCAN": 1.6, "HISS": 1.64, "r²SCAN": 0.57}, {"member": "(0/-1)", "note": "It lies on site 2 of O's 2 kinds (3 Hf at a mean 2.08 Å in the crystal). -1 is never the stable charge.", "HSE06": 4.93, "DD-r²SCAN": 5.5, "HISS": 5.73, "r²SCAN": 4.1}], "agreement": {"margin": 0.03, "all methods": {"on_each_member's_sign": {"disagree": 0}, "on_each_pair's_order": {"disagree": 0}}, "DD-r²SCAN against HSE06": {"on_each_member's_sign": {"disagree": 0}, "on_each_pair's_order": {"disagree": 0}, "mean_difference": 0.457, "mean_absolute_difference_as_percent_of_the_mean_size": 19.4, "mean_absolute_difference_in_changes_between_members_as_percent_of_their_mean_size": 4.5}, "HISS against HSE06": {"on_each_member's_sign": {"disagree": 0}, "on_each_pair's_order": {"disagree": 0}, "mean_difference": 0.55, "mean_absolute_difference_as_percent_of_the_mean_size": 23.4, "mean_absolute_difference_in_changes_between_members_as_percent_of_their_mean_size": 9.5}, "r²SCAN against HSE06": {"on_each_member's_sign": {"disagree": 0}, "on_each_pair's_order": {"disagree": 0}, "mean_difference": -0.707, "mean_absolute_difference_as_percent_of_the_mean_size": 30.0, "mean_absolute_difference_in_changes_between_members_as_percent_of_their_mean_size": 4.7}}}, {"quantity": "the mean of the two charges' relaxation energies, in eV", "methods_and_checks": ["DFT, in supercells of 120 to 224 sites, with the screened hybrid HSE06, r²SCAN with 1/ε∞ of exact exchange (DD-r²SCAN), the middle-range hybrid HISS and plain r²SCAN. Each has its own band edges and its own curves, along the line between the two charges' minima. A small v is a vacancy. These missed their lab check: 20 in HSE06, mostly in GaN, were too large by 0.17 eV on average (53% of their mean), as an offset and not a factor, though changes within a host were good to 28%."], "members": [{"member": "(+3/+2)", "note": "It lies on site 2 of O's 2 kinds (3 Hf at a mean 2.08 Å in the crystal). +3 is never the stable charge. Its own record has further notes. In S_O–Sn_Hf(+3), S has left its site. In S_O–Sn_Hf(+2), S has left its site. r²SCAN's rests on an extended curve.", "HSE06": 1.31, "DD-r²SCAN": 1.42, "HISS": 1.41, "r²SCAN": 1.1}, {"member": "(+1/0)", "note": "It lies on site 2 of O's 2 kinds (3 Hf at a mean 2.08 Å in the crystal). +1 is never the stable charge. r²SCAN's rests on an extended curve.", "HSE06": 1.19, "DD-r²SCAN": 1.24, "HISS": 1.32, "r²SCAN": 0.99}, {"member": "(0/-1)", "note": "It lies on site 2 of O's 2 kinds (3 Hf at a mean 2.08 Å in the crystal). -1 is never the stable charge. r²SCAN's rests on an extended curve.", "HSE06": 1.05, "DD-r²SCAN": 1.11, "HISS": 1.16, "r²SCAN": 0.92}], "agreement": {"margin": 0.03, "all methods": {"on_each_member's_sign": {"disagree": 0}, "on_each_pair's_order": {"disagree": 0}}, "DD-r²SCAN against HSE06": {"on_each_member's_sign": {"disagree": 0}, "on_each_pair's_order": {"disagree": 0}, "mean_difference": 0.0733, "mean_absolute_difference_as_percent_of_the_mean_size": 6.2, "mean_absolute_difference_in_changes_between_members_as_percent_of_their_mean_size": 23.1}, "HISS against HSE06": {"on_each_member's_sign": {"disagree": 0}, "on_each_pair's_order": {"disagree": 0}, "mean_difference": 0.113, "mean_absolute_difference_as_percent_of_the_mean_size": 9.6, "mean_absolute_difference_in_changes_between_members_as_percent_of_their_mean_size": 11.5}, "r²SCAN against HSE06": {"on_each_member's_sign": {"disagree": 0}, "on_each_pair's_order": {"disagree": 0}, "mean_difference": -0.18, "mean_absolute_difference_as_percent_of_the_mean_size": 15.2, "mean_absolute_difference_in_changes_between_members_as_percent_of_their_mean_size": 30.8}}}, {"quantity": "the classical barrier to capturing an electron, in eV, where the level is in the gap and the curves give one under 2.5", "methods_and_checks": ["DFT, in supercells of 120 to 224 sites, with the screened hybrid HSE06, r²SCAN with 1/ε∞ of exact exchange (DD-r²SCAN), the middle-range hybrid HISS and plain r²SCAN. Each has its own band edges and its own curves, along the line between the two charges' minima. A small v is a vacancy. These missed their lab check: half of 16 in HSE06 were 0.12 to 2.3 eV where the measured activation energy is under 0.09, so a high one doesn't show that the real capture is slow."], "members": [{"member": "(+3/+2)", "note": "It lies on site 2 of O's 2 kinds (3 Hf at a mean 2.08 Å in the crystal). +3 is never the stable charge. Its own record has further notes. In S_O–Sn_Hf(+3), S has left its site. In S_O–Sn_Hf(+2), S has left its site. HSE06's is over 2.5."}, {"member": "(+1/0)", "note": "It lies on site 2 of O's 2 kinds (3 Hf at a mean 2.08 Å in the crystal). +1 is never the stable charge. HSE06's, DD-r²SCAN's, HISS's and r²SCAN's rest on an extended curve."}, {"member": "(0/-1)", "note": "It lies on site 2 of O's 2 kinds (3 Hf at a mean 2.08 Å in the crystal). -1 is never the stable charge. DD-r²SCAN's and r²SCAN's rest on an extended curve.", "HSE06": 0.01, "DD-r²SCAN": 0.0, "HISS": 0.01, "r²SCAN": 0.04}]}, {"quantity": "the classical barrier to capturing a hole, in eV, where the level is in the gap and the curves give one under 2.5", "methods_and_checks": ["DFT, in supercells of 120 to 224 sites, with the screened hybrid HSE06, r²SCAN with 1/ε∞ of exact exchange (DD-r²SCAN), the middle-range hybrid HISS and plain r²SCAN. Each has its own band edges and its own curves, along the line between the two charges' minima. A small v is a vacancy. These missed their lab check: half of 16 in HSE06 were 0.12 to 2.3 eV where the measured activation energy is under 0.09, so a high one doesn't show that the real capture is slow."], "members": [{"member": "(+3/+2)", "note": "It lies on site 2 of O's 2 kinds (3 Hf at a mean 2.08 Å in the crystal). +3 is never the stable charge. Its own record has further notes. In S_O–Sn_Hf(+3), S has left its site. In S_O–Sn_Hf(+2), S has left its site. DD-r²SCAN's and r²SCAN's rest on an extended curve.", "HSE06": 0.02, "DD-r²SCAN": 0.0, "HISS": 0.0}, {"member": "(+1/0)", "note": "It lies on site 2 of O's 2 kinds (3 Hf at a mean 2.08 Å in the crystal). +1 is never the stable charge. HISS's and r²SCAN's rest on an extended curve.", "HSE06": 0.03, "r²SCAN": 0.02}, {"member": "(0/-1)", "note": "It lies on site 2 of O's 2 kinds (3 Hf at a mean 2.08 Å in the crystal). -1 is never the stable charge. HSE06's is over 2.5."}]}]}